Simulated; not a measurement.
{"material": "Pmmn Cu₃Al(021) on P6/mmm TaB₂(10-11)", "family": "joints between two conductors", "design": {"substrate": "TaB2", "film": "Cu3Al", "fit": 1}, "method": "One abrupt interface between two stoichiometric slabs in vacuum, at 0 K, with the film strained to the substrate. Indices are on the axes of each space group's standard setting. Each crystal was relaxed beforehand in r²SCAN+rVV10 in VASP. The learned potential PET-MAD ranked its faces and endings, and with D3 chose the arrangement, and but for magnetic metals and some other magnets set the film's thinning and inner displacements and each slab's far face, which DFT holds as they are. r²SCAN+rVV10 in our DFT code (PAW, 480 eV, dipole correction) relaxed up to 6 Å on each side of the interface, and the same atoms of each slab alone, for up to three pairs of endings. The values are those of the pair with the highest work of separation less the cost of its two cuts, which is the potential's less what the bare slabs gain in DFT.", "check_against_measurements": {"summary": "The works were compared with published values for 30 pairs. The 6 pairs of solid elements, whose values rest on estimated surface energies, were 0.27 J/m² off (root mean square), but the 24 of a metal on a carbide, nitride or boride, mostly measured as liquid drops and then raised by 28% (the median by which the solid metals' calculated surface energies exceed their liquids' measured surface tensions), were 1.3 J/m² too high on average, and their differences hardly beat predicting none (1.15 against 1.26 J/m²). The work functions of 41 faces, nearly all of elements, were 0.31 eV off, and 0.11 eV too low on average. Works between other compounds, and the distance, are unchecked. About a fifth of the library was added after this comparison: most of its magnets, ordered alloys and semimetals, every crystal of over 24 atoms, and those with Pr, Nd or a noble gas.", "properties": {"work of separation": {"bar": "missed, with an error in a change of 1.18 J/m², against a bar of 0.45 and 1.44 for predicting no change", "least_change_taken_as_resolved": "1.45 J/m²"}, "contact potential": {"bar": "missed, with an error in a change of 0.41 eV, against a bar of 0.30 and 0.82 for predicting no change", "least_change_taken_as_resolved": "0.45 eV"}}}, "warnings": ["Nothing tests how far the two crystals would react in time, or whether this interface could be grown. Other faces, endings or oxygen contents can give very different values."], "substrate": {"formula": "TaB2", "space_group": "P6/mmm", "lattice_lengths_A": [3.082, 3.082, 3.31], "face": "(10-11)", "cells_in_the_ending": 1, "outer_planes_before_relaxing": "B, Ta at 0.3 Å, B at 0.7 Å, B at 2.1 Å", "on_the_relaxed_bare_face": "each element's outermost atom lies at a depth of 0.0 Å for B and 0.4 Å for Ta", "bare_work_function_eV": 4.49}, "film": {"formula": "Cu3Al", "space_group": "Pmmn", "lattice_lengths_A": [4.175, 5.096, 4.498], "face": "(021)", "cells_in_the_ending": 1, "outer_planes_before_relaxing": "Cu₃Al, Cu₃Al at 0.7 Å, Cu₃Al at 2.2 Å, Cu₃Al at 2.9 Å", "on_the_relaxed_bare_face": "each element's outermost atom lies at a depth of 0.0 Å for Al and 0.0 Å for Cu", "note": "The lattice lengths are the unstrained crystal's, and the bare levels the strained film's.", "bare_work_function_eV": 4.87}, "fit": "2 cells of Cu₃Al(021) on 7 of TaB₂(10-11), with [100] along [10-1-2], in 91.7 Å² and 222 atoms; the film is strained by +4.3% and +1.8% in the plane and −2.8% along its normal", "values": {"work_of_separation_J_per_m2": 3.0, "shortest_distance_across_A": 2.13, "contact_potential_eV": 0.38}, "standard_errors": {}, "definitions": {"work_of_separation_J_per_m2": "The energy to part the interface into two relaxed slabs, with the film still strained.", "shortest_distance_across_A": "The shortest distance between an atom of the substrate and one of the film.", "contact_potential_eV": "The film's work function less the substrate's, on the bare faces that join."}, "search": ["the learned potential PET-MAD, with D3's dispersion, relaxed 32 placings, and has a work of separation of 3.54 J/m² for this one", "TaB₂ ends, before relaxing and in one cell of its face, in B, Ta at 0.3 Å, B at 0.7 Å, B at 2.1 Å", "Cu₃Al ends, before relaxing and in one cell of its face, in Cu₃Al, Cu₃Al at 0.7 Å, Cu₃Al at 2.2 Å, Cu₃Al at 2.9 Å"], "other_endings": [], "bonding": "shortest distance across 2.13 Å (Cu–B, the film's atom first); contacts within 1.17 times their covalent radii and 0.7 Å of both atoms' shortest: Cu–B 15.3 per nm² at 2.13–2.43 Å, Al–B 4.4 per nm² at 2.24–2.40 Å, Cu–Ta 12.0 per nm² at 2.68–2.81 Å, Al–Ta 5.5 per nm² at 2.73–2.98 Å", "structure": {"cell_A": [[0.0, 8.505, 0.0], [-10.787, -4.252, 0.0], [0.0, 0.0, 38.4]], "symbols": "B Ta B B Ta B B Ta B B Ta B B Ta B B Ta B B Ta B B Ta B B Ta B B Ta B B Ta B B Ta B B Ta B B Ta B B Ta B B Ta B B Ta B B Ta B B Ta B B Ta B B Ta B B Ta B B Ta B B Ta B B Ta B B Ta B B Ta B B Ta B B Ta B B Ta B B Ta B B Ta B B Ta B B Ta B B Ta B B Ta B B Ta B B Ta B B Ta B B Ta B B Ta B B Ta B Cu Cu Al Cu Cu Al Cu Cu Cu Cu Al Cu Cu Al Cu Cu Cu Cu Al Cu Cu Al Cu Cu Cu Cu Al Cu Cu Al Cu Cu Cu Cu Al Cu Cu Al Cu Cu Cu Cu Al Cu Cu Al Cu Cu Cu Cu Al Cu Cu Al Cu Cu Cu Cu Al Cu Cu Al Cu Cu Cu Cu Al Cu Cu Al Cu Cu Cu Cu Al Cu Cu Al Cu Cu Cu Cu Al Cu Cu Al Cu Cu Cu Cu Al Cu Cu Al Cu Cu", "substrate_atoms": 126, "positions_from_the_learned_potential_A": [[-9.24, 1.84, 7.3], [-7.7, 0.06, 7.71], [-7.7, 2.49, 7.58], [-7.7, 3.59, 9.34], [-9.24, 1.77, 9.7], [-9.25, 4.18, 10.02], [-7.7, 1.07, 11.41], [-7.7, 3.48, 11.75], [-9.25, 1.63, 12.1], [-9.25, 2.75, 13.49], [-7.7, 0.9, 13.82], [-7.7, 3.31, 14.18], [-9.25, 0.18, 15.55], [-9.25, 2.6, 15.91], [-7.71, 0.76, 16.23], [-7.72, 1.88, 17.66], [-9.24, 0.04, 17.88], [-9.25, 2.47, 18.33], [-6.16, 1.84, 7.3], [-4.62, 0.06, 7.71], [-4.62, 2.49, 7.58], [-4.62, 3.59, 9.34], [-6.16, 1.77, 9.7], [-6.16, 4.18, 10.02], [-4.62, 1.07, 11.41], [-4.62, 3.48, 11.75], [-6.16, 1.63, 12.1], [-6.16, 2.75, 13.49], [-4.62, 0.9, 13.82], [-4.62, 3.3, 14.18], [-6.16, 0.18, 15.55], [-6.16, 2.59, 15.91], [-4.62, 0.76, 16.25], [-4.65, 1.89, 17.68], [-6.16, 0.05, 17.89], [-6.21, 2.47, 18.33], [-7.7, -2.41, 7.3], [-6.16, 4.31, 7.71], [-6.16, -1.76, 7.58], [-6.16, -0.67, 9.34], [-7.7, -2.48, 9.7], [-7.7, -0.07, 10.02], [-6.16, 5.32, 11.41], [-6.16, -0.77, 11.75], [-7.7, -2.62, 12.1], [-7.7, -1.5, 13.49], [-6.16, 5.15, 13.83], [-6.16, -0.95, 14.18], [-7.7, 4.44, 15.56], [-7.7, -1.67, 15.91], [-6.16, 5.02, 16.25], [-6.14, -2.36, 17.74], [-7.7, 4.31, 17.91], [-7.69, -1.79, 18.33], [-3.08, 1.84, 7.3], [-1.54, 0.06, 7.71], [-1.54, 2.49, 7.58], [-1.54, 3.59, 9.34], [-3.08, 1.77, 9.7], [-3.08, 4.18, 10.02], [-1.54, 1.07, 11.41], [-1.54, 3.48, 11.75], [-3.08, 1.63, 12.1], [-3.08, 2.75, 13.49], [-1.54, 0.9, 13.83], [-1.54, 3.3, 14.18], [-3.08, 0.19, 15.56], [-3.09, 2.59, 15.91], [-1.55, 0.77, 16.26], [-1.56, 1.9, 17.73], [-3.08, 0.05, 17.91], [-3.13, 2.48, 18.35], [-4.62, 6.09, 7.3], [-3.08, 4.31, 7.71], [-3.08, 6.74, 7.58], [-3.08, -0.67, 9.34], [-4.62, 6.02, 9.7], [-4.62, -0.07, 10.02], [-3.08, 5.32, 11.41], [-3.08, -0.77, 11.75], [-4.62, 5.88, 12.1], [-4.62, -1.5, 13.49], [-3.08, 5.15, 13.82], [-3.08, -0.95, 14.18], [-4.62, 4.44, 15.56], [-4.62, -1.66, 15.91], [-3.08, 5.02, 16.25], [-3.07, 6.15, 17.68], [-4.62, 4.31, 17.91], [-4.59, -1.77, 18.36], [-10.79, -2.41, 7.3], [-9.24, 4.31, 7.71], [-9.24, -1.76, 7.58], [-9.24, -0.67, 9.34], [-10.79, -2.48, 9.7], [-10.79, -0.07, 10.02], [-9.25, -3.18, 11.41], [-9.25, -0.77, 11.75], [-10.79, -2.62, 12.1], [-0.0, 2.75, 13.49], [-9.25, -3.35, 13.82], [-9.25, -0.95, 14.18], [-0.0, 0.19, 15.56], [-0.0, 2.59, 15.91], [-9.25, -3.48, 16.25], [-9.25, -2.35, 17.72], [-0.01, 0.06, 17.91], [-0.01, 2.46, 18.36], [-1.54, 6.09, 7.3], [-10.79, 0.06, 7.71], [-10.79, 2.49, 7.58], [-10.79, 3.59, 9.34], [-1.54, 6.02, 9.7], [-1.54, -0.07, 10.02], [-10.79, 1.07, 11.41], [-10.79, 3.48, 11.75], [-1.54, 5.88, 12.1], [-1.54, 7.0, 13.49], [-0.0, 5.15, 13.82], [-0.0, 7.56, 14.18], [-1.54, 4.44, 15.56], [-1.54, 6.85, 15.91], [-10.79, 0.76, 16.24], [-10.78, 1.88, 17.66], [-1.55, 4.3, 17.9], [-1.5, 6.73, 18.31], [-7.86, -0.64, 31.05], [-5.16, -0.64, 31.03], [-2.47, -0.64, 31.1], [-10.58, -0.64, 31.03], [-1.12, 5.74, 30.62], [-9.24, -2.77, 30.7], [-6.53, 5.74, 30.58], [-3.82, 5.74, 30.62], [-1.12, 7.87, 28.97], [-9.22, -0.64, 28.98], [-6.52, -0.64, 28.99], [-3.82, -0.64, 28.96], [-5.15, 5.74, 28.44], [-2.48, 5.74, 28.45], [-10.55, -2.77, 28.44], [-7.9, -2.77, 28.45], [-5.16, -0.63, 26.87], [-2.47, -0.64, 26.87], [-10.55, -0.64, 26.85], [-7.88, -0.63, 26.87], [-9.19, -2.76, 26.31], [-6.51, 5.75, 26.31], [-3.8, 5.74, 26.29], [-1.12, 5.73, 26.3], [-9.23, -0.63, 24.74], [-6.54, -0.65, 24.75], [-3.84, -0.65, 24.73], [-1.16, 7.86, 24.74], [-2.45, 5.74, 24.16], [-10.59, -2.77, 24.25], [-7.86, -2.78, 24.23], [-5.15, 5.72, 24.21], [-2.5, -0.64, 22.56], [-10.57, -0.61, 22.67], [-7.86, -0.61, 22.65], [-5.2, -0.64, 22.61], [-6.49, 5.76, 22.19], [-3.82, 5.74, 22.06], [-1.16, 5.76, 21.97], [-9.24, -2.73, 22.22], [-6.63, -0.68, 20.48], [-4.05, -0.63, 20.41], [-1.21, 7.84, 20.4], [-9.23, -0.65, 20.55], [-10.55, -2.82, 20.22], [-7.9, -2.87, 20.26], [-5.27, 5.7, 20.08], [-2.69, 5.85, 19.83], [-7.86, 3.61, 31.05], [-5.16, 3.61, 31.03], [-2.47, 3.61, 31.1], [-10.58, 3.61, 31.03], [-1.12, 1.48, 30.62], [-9.24, 1.49, 30.7], [-6.53, 1.48, 30.58], [-3.82, 1.49, 30.62], [-1.12, 3.61, 28.97], [-9.22, 3.61, 28.98], [-6.52, 3.61, 28.99], [-3.82, 3.61, 28.96], [-5.15, 1.49, 28.44], [-2.48, 1.49, 28.45], [-10.55, 1.49, 28.44], [-7.9, 1.49, 28.45], [-5.16, 3.62, 26.87], [-2.47, 3.61, 26.87], [-10.55, 3.61, 26.85], [-7.88, 3.62, 26.87], [-9.19, 1.49, 26.31], [-6.51, 1.5, 26.31], [-3.8, 1.49, 26.29], [-1.12, 1.48, 26.3], [-9.23, 3.62, 24.74], [-6.54, 3.6, 24.75], [-3.84, 3.6, 24.73], [-1.16, 3.61, 24.74], [-2.5, 1.48, 24.21], [-10.58, 1.51, 24.15], [-7.88, 1.51, 24.13], [-5.21, 1.48, 24.16], [-2.48, 3.62, 22.61], [-10.56, 3.62, 22.55], [-7.85, 3.61, 22.51], [-5.18, 3.62, 22.52], [-6.47, 1.49, 21.97], [-3.83, 1.5, 22.05], [-1.16, 1.5, 22.18], [-9.25, 1.51, 21.96], [-6.4, 3.56, 20.29], [-3.57, 3.62, 20.37], [-0.99, 3.6, 20.54], [-9.25, 3.54, 20.26], [-10.65, 1.45, 19.8], [-7.8, 1.49, 19.88], [-4.95, 1.57, 19.82], [-2.35, 1.46, 20.04]], "relaxed_positions_A": [[-9.24, 1.84, 7.3], [-7.7, 0.06, 7.71], [-7.7, 2.49, 7.58], [-7.7, 3.59, 9.34], [-9.24, 1.77, 9.7], [-9.25, 4.18, 10.02], [-7.7, 1.07, 11.41], [-7.7, 3.48, 11.75], [-9.25, 1.63, 12.1], [-9.25, 2.75, 13.49], [-7.7, 0.91, 13.83], [-7.71, 3.31, 14.19], [-9.24, 0.2, 15.56], [-9.25, 2.61, 15.9], [-7.7, 0.76, 16.25], [-7.71, 1.91, 17.67], [-9.24, 0.05, 17.89], [-9.24, 2.48, 18.35], [-6.16, 1.84, 7.3], [-4.62, 0.06, 7.71], [-4.62, 2.49, 7.58], [-4.62, 3.59, 9.34], [-6.16, 1.77, 9.7], [-6.16, 4.18, 10.02], [-4.62, 1.07, 11.41], [-4.62, 3.48, 11.75], [-6.16, 1.63, 12.1], [-6.16, 2.75, 13.49], [-4.62, 0.91, 13.83], [-4.62, 3.31, 14.19], [-6.16, 0.2, 15.56], [-6.16, 2.6, 15.9], [-4.62, 0.77, 16.27], [-4.64, 1.91, 17.72], [-6.17, 0.06, 17.89], [-6.2, 2.49, 18.36], [-7.7, -2.41, 7.3], [-6.16, 4.31, 7.71], [-6.16, -1.76, 7.58], [-6.16, -0.67, 9.34], [-7.7, -2.48, 9.7], [-7.7, -0.07, 10.02], [-6.16, 5.32, 11.41], [-6.16, -0.77, 11.75], [-7.7, -2.62, 12.1], [-7.7, -1.5, 13.49], [-6.16, 5.16, 13.82], [-6.16, -0.94, 14.19], [-7.7, 4.46, 15.57], [-7.7, -1.67, 15.89], [-6.15, 5.03, 16.27], [-6.14, -2.34, 17.76], [-7.7, 4.33, 17.91], [-7.69, -1.77, 18.33], [-3.08, 1.84, 7.3], [-1.54, 0.06, 7.71], [-1.54, 2.49, 7.58], [-1.54, 3.59, 9.34], [-3.08, 1.77, 9.7], [-3.08, 4.18, 10.02], [-1.54, 1.07, 11.41], [-1.54, 3.48, 11.75], [-3.08, 1.63, 12.1], [-3.08, 2.75, 13.49], [-1.54, 0.9, 13.83], [-1.54, 3.31, 14.19], [-3.08, 0.21, 15.58], [-3.08, 2.6, 15.91], [-1.54, 0.78, 16.28], [-1.56, 1.91, 17.75], [-3.09, 0.07, 17.92], [-3.12, 2.49, 18.4], [-4.62, 6.09, 7.3], [-3.08, 4.31, 7.71], [-3.08, 6.74, 7.58], [-3.08, -0.67, 9.34], [-4.62, 6.02, 9.7], [-4.62, -0.07, 10.02], [-3.08, 5.32, 11.41], [-3.08, -0.77, 11.75], [-4.62, 5.88, 12.1], [-4.62, -1.5, 13.49], [-3.08, 5.16, 13.83], [-3.08, -0.94, 14.19], [-4.62, 4.46, 15.58], [-4.63, -1.66, 15.91], [-3.07, 5.02, 16.27], [-3.06, 6.16, 17.71], [-4.62, 4.33, 17.92], [-4.59, -1.76, 18.41], [-10.79, -2.41, 7.3], [-9.24, 4.31, 7.71], [-9.24, -1.76, 7.58], [-9.24, -0.67, 9.34], [-10.79, -2.48, 9.7], [-10.79, -0.07, 10.02], [-9.25, -3.18, 11.41], [-9.25, -0.77, 11.75], [-10.79, -2.62, 12.1], [0.0, 2.75, 13.49], [-9.24, -3.35, 13.82], [-9.25, -0.95, 14.19], [-0.0, 0.21, 15.57], [0.0, 2.59, 15.9], [-9.24, -3.48, 16.27], [-9.25, -2.34, 17.73], [0.0, 0.09, 17.92], [-0.0, 2.47, 18.39], [-1.54, 6.09, 7.3], [-10.79, 0.06, 7.71], [-10.79, 2.49, 7.58], [-10.79, 3.59, 9.34], [-1.54, 6.02, 9.7], [-1.54, -0.07, 10.02], [-10.79, 1.07, 11.41], [-10.79, 3.48, 11.75], [-1.54, 5.88, 12.1], [-1.54, 7.0, 13.49], [0.0, 5.16, 13.82], [-0.0, 7.56, 14.19], [-1.54, 4.46, 15.57], [-1.54, 6.86, 15.9], [-10.78, 0.76, 16.25], [-10.77, 1.9, 17.68], [-1.53, 4.31, 17.9], [-1.5, 6.75, 18.34], [-7.87, -0.61, 31.13], [-5.17, -0.61, 31.12], [-2.48, -0.61, 31.18], [-10.59, -0.61, 31.11], [-1.13, 5.77, 30.7], [-9.25, -2.74, 30.78], [-6.54, 5.76, 30.66], [-3.83, 5.77, 30.7], [-1.13, 7.9, 29.05], [-9.23, -0.61, 29.06], [-6.53, -0.61, 29.08], [-3.83, -0.61, 29.05], [-5.16, 5.77, 28.52], [-2.49, 5.77, 28.54], [-10.56, -2.74, 28.52], [-7.91, -2.74, 28.54], [-5.17, -0.6, 26.95], [-2.48, -0.61, 26.95], [-10.56, -0.61, 26.94], [-7.89, -0.61, 26.95], [-9.19, -2.73, 26.39], [-6.52, 5.78, 26.39], [-3.81, 5.77, 26.37], [-1.13, 5.76, 26.39], [-9.24, -0.6, 24.82], [-6.55, -0.62, 24.83], [-3.85, -0.62, 24.82], [-1.17, 7.89, 24.82], [-2.45, 5.77, 24.24], [-10.6, -2.75, 24.31], [-7.86, -2.75, 24.28], [-5.17, 5.75, 24.27], [-2.49, -0.61, 22.63], [-10.61, -0.58, 22.73], [-7.87, -0.58, 22.72], [-5.19, -0.61, 22.68], [-6.5, 5.79, 22.22], [-3.81, 5.76, 22.14], [-1.15, 5.78, 22.02], [-9.26, -2.69, 22.26], [-6.62, -0.65, 20.53], [-4.02, -0.64, 20.44], [-1.22, 7.86, 20.44], [-9.26, -0.62, 20.6], [-10.58, -2.81, 20.26], [-7.92, -2.84, 20.29], [-5.23, 5.7, 20.15], [-2.66, 5.8, 19.88], [-7.87, 3.64, 31.13], [-5.17, 3.64, 31.12], [-2.48, 3.64, 31.18], [-10.59, 3.64, 31.11], [-1.13, 1.51, 30.7], [-9.25, 1.52, 30.78], [-6.54, 1.51, 30.66], [-3.83, 1.51, 30.7], [-1.13, 3.64, 29.05], [-9.23, 3.64, 29.06], [-6.53, 3.64, 29.08], [-3.83, 3.64, 29.05], [-5.16, 1.52, 28.52], [-2.49, 1.52, 28.54], [-10.56, 1.51, 28.52], [-7.91, 1.52, 28.54], [-5.17, 3.65, 26.95], [-2.48, 3.64, 26.95], [-10.56, 3.64, 26.94], [-7.89, 3.65, 26.95], [-9.19, 1.52, 26.39], [-6.52, 1.53, 26.39], [-3.81, 1.52, 26.37], [-1.13, 1.5, 26.39], [-9.24, 3.65, 24.82], [-6.55, 3.63, 24.83], [-3.85, 3.63, 24.82], [-1.17, 3.64, 24.82], [-2.51, 1.51, 24.28], [-10.58, 1.54, 24.22], [-7.89, 1.55, 24.19], [-5.23, 1.52, 24.23], [-2.5, 3.65, 22.67], [-10.57, 3.65, 22.59], [-7.87, 3.64, 22.56], [-5.21, 3.64, 22.58], [-6.5, 1.51, 22.04], [-3.86, 1.52, 22.14], [-1.18, 1.53, 22.23], [-9.28, 1.53, 21.99], [-6.43, 3.58, 20.29], [-3.65, 3.61, 20.41], [-1.04, 3.6, 20.57], [-9.26, 3.56, 20.25], [-10.66, 1.48, 19.83], [-7.81, 1.49, 19.94], [-5.04, 1.52, 19.89], [-2.44, 1.45, 20.13]], "largest_force_eV_per_A": 0.021}, "run_times": ["structure search with the learned potential PET-MAD and D3 (222 atoms): 609 s on 16 vCPUs (AMD EPYC).", "r²SCAN+rVV10 relaxation of a slab in our DFT code, 3 runs (96 to 222 atoms): 72 to 466 s each on 16 vCPUs (AMD EPYC, Intel Xeon).", "r²SCAN+rVV10 single point of a slab in our DFT code (222 atoms): 289 s on 60 vCPUs (AMD EPYC).", "r²SCAN+rVV10 single point of a slab in our DFT code, 2 runs (96 to 126 atoms): 103 to 110 s each on 16 vCPUs (AMD EPYC)."]}